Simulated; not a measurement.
{"material": "amorphous Ga₀.₈Zr₀.₂O₁.₆ on 4H-SiC", "family": "amorphous insulators on GaN and silicon carbide", "design": {"channel": "4H-SiC", "host": "Ga", "guest": "Zr", "share": 0.2, "nitrogen": 0}, "what": "band alignment of amorphous Ga₀.₈Zr₀.₂O₁.₆ on 4H-SiC(0001)", "method": "The line-up is the mean of 10 stacks in r²SCAN, and the insulator's edges are the median of 6 vibrating cells in dielectric-dependent PBE0. All were quenched with the learned potential PET-MAD. The channel's edges are HSE06's, with spin–orbit coupling. The code is our DFT code, but for the channel's lattice and spin–orbit shift and the permittivity, which are VASP's. The interfaces are abrupt, with no interlayer. A stack has a gap if r²SCAN gives it over 0.3 eV at its one k-point. The others are averaged in, and the barriers are unsound if they are the majority. The optical permittivity is from r²SCAN in VASP.", "check_against_measurements": {"summary": "Barriers for holes were compared with 18 photoemission values from three groups, mostly of simple oxides on GaN. A change of insulator within one group's values was 0.63 eV off, against 1.03 eV for predicting no change, but among the metal oxides alone it was hardly better than predicting no change. Barriers for electrons failed the same check (1.6 eV off, no better than no change), and oxynitrides, the interface's own dipole and the other properties are unchecked.", "properties": {"barrier for holes": {"bar": "missed, with an error in a change of 0.63 eV, where 0.5 was allowed and predicting no change gives 1.03", "least_change_taken_as_resolved": "0.65 eV"}}, "failed": {"barrier for electrons": "an error in a change of 1.63 eV, against a bar of 0.50 and 1.60 for predicting no change"}}, "known_limit": "Against 12 measured cases on GaN and SiC, ten of this method's conduction edges were within about 0.8 eV, as often high as low. MgO's was about 3 eV too low, and that of an oxide of Al and Ti 1.5 eV too high. So a change in the barrier for electrons between insulators was no better than predicting none.", "caveats": ["By our own rule, a cell is partly crystallised if its cations' strongest Bragg peak is over half a perfect crystal's. Glassy ones have 0.15 to 0.4 of it, and some lie between.", "The hybrid's gaps of these glasses can miss those of real films by about 2 eV either way. Silica's is 9.9 eV against a measured 8.9 (Afanas'ev and Stesmans, 2000), and MgO's barriers on GaN are 2.3 eV for holes and 0.1 for electrons, against a measured 1.2 and 2.8 (Supardan and colleagues, 2019)."], "percent_of_stacks_with_a_gap": 100.0, "channel_gap_ev": 3.137, "values": {"electron_barrier_ev": -0.315, "hole_barrier_ev": 2.303, "insulator_gap_ev": 5.126, "density_g_cm3": 4.921, "optical_permittivity": 3.559}, "standard_errors_of_sampling": {"electron_barrier_ev": 0.116, "hole_barrier_ev": 0.099, "insulator_gap_ev": 0.087, "density_g_cm3": 0.061, "optical_permittivity": 0.035}, "partly_crystallised_but_counted_with_the_rest": {"stacks": "0 of 10", "cells_of_the_glass": "0 of 6"}, "definitions": "The barrier for holes is the channel's valence edge less the insulator's, and that for electrons is the insulator's conduction edge less the channel's. By our own rule, the glass's valence edge passes over one filled level for every 20 anions, which in oxides usually puts it 0.2 to 0.7 eV under the highest, and with nitrogen can put it further. Its conduction edge passes over up to as many empty levels that are spread over fewer than ten atoms.", "run_times": ["r²SCAN and HSE06 on the channel's crystal in our DFT code (8 atoms): 8 s on 16 vCPUs (Intel Xeon).", "melt, quench and vibrations of the glass with PET-MAD, 6 runs (117 atoms): 2,547 to 2,969 s each on 4 vCPUs (AMD EPYC).", "r²SCAN relaxation of the glass in our DFT code, 6 runs (117 atoms): 190 to 483 s each on 16 vCPUs (AMD EPYC, Intel Xeon).", "levels of the glass in our DFT code, once with HSE06 and twice with dielectric-dependent PBE0, 6 runs (117 atoms): 322 to 690 s each on 16 vCPUs (AMD EPYC, Intel Xeon).", "melt and quench of the insulator on the channel with PET-MAD, 10 runs (284 atoms): 538 to 1,814 s each on 16 vCPUs (AMD EPYC, Intel Xeon).", "r²SCAN relaxation of the stack in our DFT code, 10 runs (380 atoms): 202 to 632 s each on 16 vCPUs (Intel Xeon)."]}